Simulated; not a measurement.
{"formula": "Rb3NpPu2Se6", "space_group": "C2/m", "property": "band gap", "method": {"name": "HSE06, without phonons or spin–orbit coupling", "program": "dft", "known_error": "We have no test on such magnets, and in our tests on four magnetic dioxides of actinides HSE06 missed the measured gap by 0.3 eV on average."}, "notes": ["The least direct gap is taken within one spin.", "HSE06 with spin–orbit coupling isn't set up here for magnets.", "Spin–orbit coupling, which is left out, splits a partly filled f shell, and may change this gap markedly.", "Coordinates of k are in the reciprocal axes of the conventional cell.", "The remaining notes are on the crystal's structure and ground state.", "A partly filled 5f shell has several states in r²SCAN, and a calculation can end in one that is up to 0.1 eV per atom above the lowest, with another gap and another ranking of the magnetic orders.", "The ground state's moments on neptunium and plutonium are the spins alone, without the orbital moments that spin–orbit coupling brings. The real moments on neptunium and plutonium, and their order, may be quite different, or they may vanish.", "r²SCAN puts the filled 5f levels of neptunium and plutonium too high and the empty ones too low, so the real gap may be much wider than r²SCAN's.", "r²SCAN+rVV10 can choose the wrong magnetic order, or give one to a crystal that really has none."], "caution": "The crystal's structure or ground state is in some doubt; see the notes after the results.", "values": {"band_gap_eV": 1.87, "gap_type": "indirect", "valence_top_at": "Γ", "conduction_bottom_at": "zone-boundary point k = (0.5, 0.5, −0.5)", "least_direct_gap_eV": 1.99, "least_direct_gap_at": "zone-boundary point k = (0.5, 0.5, −0.5)", "band_gap_with_spin_orbit_eV": null}, "structure": {"cell": {"a": 7.465, "b": 13.029, "c": 8.247, "beta": 107.68}, "sites": [["Rb", "2a", 0, 0, 0], ["Rb", "4g", 0, 0.3331, 0], ["Np", "2d", 0, 0.5, 0.5], ["Pu", "4h", 0, 0.1666, 0.5], ["Se", "4i", 0.2319, 0, 0.7001], ["Se", "8j", 0.2337, 0.3336, 0.6999]], "relaxed_in": "r²SCAN+rVV10", "starting_structure": "a calculated one from the Alexandria database"}, "ground_state": {"method": "r²SCAN+rVV10", "program": "dft", "energy_above_hull_meV_per_atom": 0, "band_gap_eV": 0.66, "magnetic_order": "ferromagnetic", "kind_of_order_is_decided_in_this_method": false}, "notes_on_the_results": {"notes": ["Both edges belong to the majority spin.", "The remaining notes are on the crystal's structure and ground state.", "The magnetic order is undecided, since the states that were compared may fill their orbitals differently."]}, "run_times": {"this_property": ["HSE06 single point with band energies, 2 runs (12 atoms, 3×3×3 k-mesh, bands at 6 k-points, spin-polarised): 15 to 16 min each on 16 vCPUs (Intel Xeon).", "PBEsol+U single point, 2 runs (12 atoms, 8 k-points, spin-polarised): 27 s to 6.8 min each on 4 vCPUs (Intel Xeon).", "PBEsol+U search for the lowest filling of the orbitals (12 atoms, 8 k-points, spin-polarised, light settings): 5.0 min on 4 vCPUs (Intel Xeon).", "Together these used 9.0 vCPU-hours."]}}